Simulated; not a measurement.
{"series": "Permittivity and gap: perovskite SrTiO₃ with n times 1 In for Ti and 1 F for O, in the lowest arrangement found, stress-free", "what_changes": "the share", "about": "These values are gathered from the members' own records, and the series may have further members that aren't given here. A pair of members is compared in the methods that have both. The methods disagree on it if two put it in opposite orders, each by more than any stated margin, and it's otherwise too close to tell if one is within that margin. Signs are counted likewise. A percentage is null where the mean size is within the margin. Agreement between methods doesn't show that they're right.", "quantities": [{"quantity": "1000 over the mean static permittivity", "methods_and_checks": [{"for": ["n = 0"], "about": "DFT in VASP at 0 K, in small ordered cells, from structures that the learned potential PET-MAD proposed. Each functional has its own relaxations. A ferroelectric cell's permittivity is that of one frozen domain. So a dopant or strain that makes it more polar can lower it here, and yet raise it at room temperature, by bringing the Curie point nearer. No such permittivity has a check against measurements. Of the checks against measurements that bear on such cells, r²SCAN+rVV10 passed 2 and missed 2, as the members' records say. Undoped SrTiO₃ is slightly ferroelectric here in r²SCAN+rVV10 and PBEsol, but not in the LDA, so a change that undoes this can raise its permittivity. The real crystal isn't polar even when cold, because of its ions' quantum motion, which is left out here."}, {"for": ["n = 1 in 8 formula units, Sr₈Ti₇InO₂₃F", "n = 1 in 4 formula units, Sr₄Ti₃InO₁₁F"], "about": "DFT in VASP at 0 K, in small ordered cells, from structures that the learned potential PET-MAD proposed. Each functional has its own relaxations. A ferroelectric cell's permittivity is that of one frozen domain. So a dopant or strain that makes it more polar can lower it here, and yet raise it at room temperature, by bringing the Curie point nearer. No such permittivity has a check against measurements. Of the checks against measurements that bear on such cells, r²SCAN+rVV10 passed 2 and missed 3, as the members' records say. It missed the check of changes with doping and alloying. A doped cell is one arrangement in one shape of cell, either of which can decide the sign of a change. Undoped SrTiO₃ is slightly ferroelectric here in r²SCAN+rVV10 and PBEsol, but not in the LDA, so a change that undoes this can raise its permittivity. The real crystal isn't polar even when cold, because of its ions' quantum motion, which is left out here."}], "members": [{"member": "n = 0", "note": "By formal charges, its ions' shifts give a polarisation in µC/cm² of 8.6 in r²SCAN+rVV10, 13.5 in PBEsol and 0 in the LDA. Its own record lists a doubt.", "r²SCAN+rVV10": 1.5, "PBEsol": 3.1, "LDA": 1.5}, {"member": "n = 1 in 8 formula units, Sr₈Ti₇InO₂₃F", "note": "By formal charges, its ions' shifts give a polarisation in µC/cm² of 12.2 in r²SCAN+rVV10, 15.2 in PBEsol and 9.8 in the LDA. Its own record lists a doubt.", "r²SCAN+rVV10": 8.7, "PBEsol": 10.9, "LDA": 8.2}, {"member": "n = 1 in 4 formula units, Sr₄Ti₃InO₁₁F", "note": "By formal charges, its ions' shifts give a polarisation in µC/cm² of 7.5 in r²SCAN+rVV10, 9.7 in PBEsol and 6.3 in the LDA. Its own record lists a doubt.", "r²SCAN+rVV10": 14.9, "PBEsol": 16.0, "LDA": 13.9}], "agreement": {"margin": 0.4, "all methods": {"on_each_member's_sign": {"agree": 3, "disagree": 0}, "on_each_pair's_order": {"agree": 3, "disagree": 0}}, "PBEsol against r²SCAN+rVV10": {"on_each_member's_sign": {"agree": 3, "disagree": 0}, "on_each_pair's_order": {"agree": 3, "disagree": 0}, "mean_difference": 1.63, "mean_absolute_difference_as_percent_of_the_mean_size": 19.5, "mean_absolute_difference_in_changes_between_members_as_percent_of_their_mean_size": 8.2}, "LDA against r²SCAN+rVV10": {"on_each_member's_sign": {"agree": 3, "disagree": 0}, "on_each_pair's_order": {"agree": 3, "disagree": 0}, "mean_difference": -0.5, "mean_absolute_difference_as_percent_of_the_mean_size": 6.0, "mean_absolute_difference_in_changes_between_members_as_percent_of_their_mean_size": 7.5}}}, {"quantity": "the permittivity between fields of ±1 MV/cm along the most polarisable axis", "methods_and_checks": [{"for": ["n = 0"], "about": "DFT in VASP at 0 K, in small ordered cells, from structures that the learned potential PET-MAD proposed. Each functional has its own relaxations. Of the checks against measurements that bear on such cells, r²SCAN+rVV10 passed none and missed 1, as the members' records say."}, {"for": ["n = 1 in 8 formula units, Sr₈Ti₇InO₂₃F", "n = 1 in 4 formula units, Sr₄Ti₃InO₁₁F"], "about": "DFT in VASP at 0 K, in small ordered cells, from structures that the learned potential PET-MAD proposed. Each functional has its own relaxations. Of the checks against measurements that bear on such cells, r²SCAN+rVV10 passed none and missed 1, as the members' records say. A doped cell is one arrangement in one shape of cell, either of which can decide the sign of a change."}], "members": [{"member": "n = 0", "note": "The field switches it in r²SCAN+rVV10 and PBEsol. Its own record lists a doubt.", "r²SCAN+rVV10": 239.0, "PBEsol": 267.0, "LDA": 195.0}, {"member": "n = 1 in 8 formula units, Sr₈Ti₇InO₂₃F", "note": "The field switches it in every functional. Its own record lists a doubt.", "r²SCAN+rVV10": 194.0, "PBEsol": 207.0, "LDA": 179.0}, {"member": "n = 1 in 4 formula units, Sr₄Ti₃InO₁₁F", "note": "Its own record lists a doubt.", "r²SCAN+rVV10": 86.8, "PBEsol": 89.6, "LDA": 80.3}], "agreement": {"margin": 5.8, "all methods": {"on_each_member's_sign": {"agree": 3, "disagree": 0}, "on_each_pair's_order": {"agree": 3, "disagree": 0}}, "PBEsol against r²SCAN+rVV10": {"on_each_member's_sign": {"agree": 3, "disagree": 0}, "on_each_pair's_order": {"agree": 3, "disagree": 0}, "mean_difference": 14.6, "mean_absolute_difference_as_percent_of_the_mean_size": 8.4, "mean_absolute_difference_in_changes_between_members_as_percent_of_their_mean_size": 16.6}, "LDA against r²SCAN+rVV10": {"on_each_member's_sign": {"agree": 3, "disagree": 0}, "on_each_pair's_order": {"agree": 3, "disagree": 0}, "mean_difference": -21.8, "mean_absolute_difference_as_percent_of_the_mean_size": 12.6, "mean_absolute_difference_in_changes_between_members_as_percent_of_their_mean_size": 24.6}}}, {"quantity": "the gap, in eV", "methods_and_checks": [{"for": ["n = 0"], "about": "DFT in VASP at 0 K, in small ordered cells, from structures that the learned potential PET-MAD proposed. Each functional has its own relaxations, but for the hybrids and any G₀W₀, which are on the r²SCAN+rVV10 structures. Of the checks against measurements that bear on such cells, HSE06 passed 1 and missed none, as the members' records say."}, {"for": ["n = 1 in 8 formula units, Sr₈Ti₇InO₂₃F", "n = 1 in 4 formula units, Sr₄Ti₃InO₁₁F"], "about": "DFT in VASP at 0 K, in small ordered cells, from structures that the learned potential PET-MAD proposed. Each functional has its own relaxations, but for the hybrids and any G₀W₀, which are on the r²SCAN+rVV10 structures. Of the checks against measurements that bear on such cells, HSE06 passed 1 and missed none, as the members' records say. A doped cell is one arrangement in one shape of cell, either of which can decide the sign of a change."}], "members": [{"member": "n = 0", "note": "Its own record lists a doubt.", "r²SCAN+rVV10": 2.38, "PBEsol": 2.12, "LDA": 1.98, "HSE06": 3.49, "dielectric-dependent hybrid": 3.42}, {"member": "n = 1 in 8 formula units, Sr₈Ti₇InO₂₃F", "note": "Its own record lists a doubt.", "r²SCAN+rVV10": 2.48, "PBEsol": 2.17, "LDA": 2.04, "HSE06": 3.62, "dielectric-dependent hybrid": 3.73}, {"member": "n = 1 in 4 formula units, Sr₄Ti₃InO₁₁F", "note": "Its own record lists a doubt.", "r²SCAN+rVV10": 2.52, "PBEsol": 2.21, "LDA": 2.06, "HSE06": 3.67, "dielectric-dependent hybrid": 3.91}], "agreement": {"margin": 0.02, "all methods": {"on_each_member's_sign": {"agree": 3, "disagree": 0}, "on_each_pair's_order": {"agree": 2, "disagree": 0, "too_close_to_tell": 1}}, "PBEsol against r²SCAN+rVV10": {"on_each_member's_sign": {"agree": 3, "disagree": 0}, "on_each_pair's_order": {"agree": 3, "disagree": 0}, "mean_difference": -0.293, "mean_absolute_difference_as_percent_of_the_mean_size": 11.9, "mean_absolute_difference_in_changes_between_members_as_percent_of_their_mean_size": 35.7}, "LDA against r²SCAN+rVV10": {"on_each_member's_sign": {"agree": 3, "disagree": 0}, "on_each_pair's_order": {"agree": 2, "disagree": 0, "too_close_to_tell": 1}, "mean_difference": -0.433, "mean_absolute_difference_as_percent_of_the_mean_size": 17.6, "mean_absolute_difference_in_changes_between_members_as_percent_of_their_mean_size": 42.9}, "HSE06 against r²SCAN+rVV10": {"on_each_member's_sign": {"agree": 3, "disagree": 0}, "on_each_pair's_order": {"agree": 3, "disagree": 0}, "mean_difference": 1.13, "mean_absolute_difference_as_percent_of_the_mean_size": 46.1, "mean_absolute_difference_in_changes_between_members_as_percent_of_their_mean_size": 28.6}, "dielectric-dependent hybrid against r²SCAN+rVV10": {"on_each_member's_sign": {"agree": 3, "disagree": 0}, "on_each_pair's_order": {"agree": 3, "disagree": 0}, "mean_difference": 1.23, "mean_absolute_difference_as_percent_of_the_mean_size": 49.9, "mean_absolute_difference_in_changes_between_members_as_percent_of_their_mean_size": 250.0}}}]}